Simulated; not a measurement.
{"what": "Modifying a surface, as before an etch: H replaced by Br, on 4H-SiC(000-1), with one H on each top C atom", "coverage": "12 exchanges in the cell, which is 12.2 per nm², or 1 for each (1×1) cell of the unreconstructed face", "series": "The coverage changes, through 1, 3, 6, 9 and 12 in the cell.", "method": "Plane-wave PAW DFT in our DFT code, with a smooth cutoff centred on 570 eV, a Γ-centred 3×3 mesh, a dipole correction, and Gaussian smearing of 0.02 eV, extrapolated to zero. Slabs and gases were relaxed in r²SCAN+rVV10. RPBE, rev-vdW-DF2 and HSE06 are single points on the r²SCAN+rVV10 structures and lattice, and of those only rev-vdW-DF2 has dispersion. The cell keeps the untreated lattice, so a modified layer can be strained. Energies have no zero-point, thermal or spin–orbit terms, and none is a barrier. Each slab's energy had a search for lower electronic states, spin-polarised ones included (a lighter one in HSE06). Each gas is the lowest of a few shapes, in each functional's own lowest spin, which needn't be the measured ground state.", "starting_surface": "C₄₈H₂₄Si₄₈, over 98.3 Å². The slab was cut from the bulk crystal, with 4 bilayers and an H-capped back. The lowest bilayer and its H are held. It ends on a hexagonally stacked bilayer, which is one of this polytype's two sorts of terrace.", "search": "Basin hopping with short anneals, on the learned potentials PET-MAD-XS and PET-MAD-S (1.6), which have no spin, tried 39,940 structures, with the added atoms on the surface, in its bonds and beneath it. From the lowest, 200 more were tried on another learned potential. The lowest structures at a neighbouring coverage (after a further search) and with other added elements were also tried here, first on a learned potential. The surface's own atoms could move, but none was added or lost beyond the exchange, which fixes only the net composition. A structure didn't count if a molecule had come off (but for a hydride that hydrogen bonds hold), if two like added atoms had bonded, if one lay among the held atoms, or if it stood over 6 Å above the starting top. DFT calculated 9 of them and relaxed 1, with PET-MAD-S choosing the optimiser's steps. The lowest in this cell needn't be the real surface's form, nor one that it can reach.", "known_errors": "This kind's check against measurements passed for structures, and missed for energies and levels. In r²SCAN+rVV10, 25 bond lengths of adatoms on metals, Si and Ge were off by a mean 1.3% (0.03 Å), and the commonest site was right in all 30 layers, though for I on Ni(100) the lowest structure was a rebuilt one, and not the measured overlayer. It overbound H, O, Cl and I on metals by a mean 12% of the bond to the free atom (0.41 eV in 14 cases, against a mark of 8%), and by 28% in the four with a halogen. On those 14, rev-vdW-DF2 erred by 12% and RPBE by 5%. They take the lowest calculated coverage, which can be below the measured one. In r²SCAN+rVV10, eight changes of a work function, ionisation energy or electron affinity were off by a mean 38% (0.51 eV, against a mark of 25%), and 11 of 12 measured signs were right. The largest error was 87% (2.6 eV), for O on diamond, where the search found a rebuilt layer that the real surface needn't have. No binding energy was checked on a semiconductor. Against nine measured enthalpies of reactions among main-group gases, the bare electronic energies were off by a mean 2% (0.16 eV) in r²SCAN+rVV10, 8% in RPBE, 5% in rev-vdW-DF2 and 2% in HSE06. Against four of tungsten's fluorides, which also lack spin–orbit coupling, r²SCAN+rVV10 overbound by a mean 7% (0.9 eV). Removal energies haven't been checked against measurements, and aren't etch rates. They can jump by several eV between coverages, with how well the hole heals. Of about 1,600 whose remaining atoms another calculation also reached, a fifth were over 10% lower with the rest in its lowest known form. RPBE's removal energies can be far below the others'. In one test each on Si, TiN and HfO₂, relaxing the slabs in RPBE at its own volume raised them by 1, 5 and 19% (up to 0.65 eV), which closed under a fifth of that difference. A second search, twice as hard and from another seed, ended over 0.05 eV a cell above or below the first in 3 of 78 plain overlayers, and in 33 of 76 rebuilt layers. Those 33 differed by a median 3% of the mean reaction energy (0.04 eV), and four by over 10%. On the same structures and one k-point, VASP differed from our DFT code by a mean 0.7% in both 173 reaction energies (0.01 eV) and 100 removal energies (0.03 eV). Lower structures can still have been missed. A rebuilt layer's shift of levels depends on the structure that its search ended in, which all the methods share. In 76 such layers a second search moved it by a mean 22% (0.24 eV) in r²SCAN+rVV10, and by up to 2 eV, with a change of sign. It moved 78 plain overlayers' shifts by a mean 4%, and seven of those by 0.05 to 0.5 eV.", "lowest_structure_in_r²SCAN+rVV10": "Back bonds broken in the cell, besides those of the atoms that were exchanged: 12. Added atoms that lie beneath a neighbour: 0. Atoms other than H, N, O, S and halogens that lie over 1.2 Å from the starting places that they best match: 12 C (up to 2.0 Å) and 12 Si (up to 1.8 Å). With so many moved, another matching of the atoms could give far fewer broken and new bonds. New bonds among the surface's own atoms: 12 C–C.", "reaction_energies_eV (negative is downhill)": [{"reaction": "H(surface) + HBr(g) → Br(surface) + H₂(g)", "mean_from_the_starting_surface": {"r²SCAN+rVV10": 1.36, "RPBE": 1.85, "rev-vdW-DF2": 1.23, "HSE06": 1.65}, "methods_on_its_sign": "they agree", "mean_from_9_to_12_in_the_cell": {"r²SCAN+rVV10": 1.49, "RPBE": 2.19, "rev-vdW-DF2": 1.49, "HSE06": 1.77}}, {"reaction": "H(surface) + 1/2 Br₂(g) → Br(surface) + 1/2 H₂(g)", "mean_from_the_starting_surface": {"r²SCAN+rVV10": 0.84, "RPBE": 1.37, "rev-vdW-DF2": 0.79, "HSE06": 1.11}, "methods_on_its_sign": "they agree"}], "taking_off_an_atom": {"about": "The energy to take one atom of the surface into the gas, alone or with ligands from within 5 Å. PET-MAD-S ranked up to 12 unlike atoms that have enough within that reach, mostly with only their own and the nearest others, and DFT relaxed what the easiest of those left behind. That had no further search, so each value is an upper bound on its reaction's energy in this cell. A lone atom was taken from a modified site. Bonds and moves are net changes, since a like atom can drop into the hole. Only these products were tried.", "from_this_surface": [{"leaves_as": "SiBr(g)", "its_unpaired_electrons_in_r²SCAN+rVV10": 1, "energy_eV": {"r²SCAN+rVV10": 4.99, "RPBE": 3.02, "rev-vdW-DF2": 4.63, "HSE06": 4.72}, "methods_on_the_sign": "they agree", "bonds_cut": {"C–Si": 3}, "its_ligands": "It had 1 of its 1 ligand already.", "atoms_tried": 1, "largest_move_of_the_rest_Å": 0.24}, {"leaves_as": "SiBr₄(g)", "its_unpaired_electrons_in_r²SCAN+rVV10": 0, "energy_eV": {"r²SCAN+rVV10": -0.32, "RPBE": -4.29, "rev-vdW-DF2": -0.59, "HSE06": -1.04}, "methods_on_the_sign": "they agree", "bonds_cut": {"Si–Br": 3, "C–Si": 3}, "net_bonds_gained_by_the_rest": {"Si–Br": 1}, "its_ligands": "It had 1 of its 4 ligands, and took 3 from other atoms.", "atoms_tried": 1, "largest_move_of_the_rest_Å": 1.57}, {"leaves_as": "CBr₄(g)", "its_unpaired_electrons_in_r²SCAN+rVV10": 0, "energy_eV": {"r²SCAN+rVV10": 4.13, "RPBE": -0.28, "rev-vdW-DF2": 3.12, "HSE06": 3.28}, "methods_on_the_sign": "they disagree, though the two with dispersion agree", "bonds_cut": {"Si–Br": 4, "C–Si": 3, "C–C": 1}, "net_bonds_gained_by_the_rest": {"C–Si": 1, "Si–Si": 2}, "its_ligands": "It had none of its 4 ligands, and took 4 from other atoms.", "atoms_tried": 1, "largest_move_of_the_rest_Å": 0.92}], "from_the_starting_surface": [{"leaves_as": "Si(g)", "its_unpaired_electrons_in_r²SCAN+rVV10": 2, "energy_eV": {"r²SCAN+rVV10": 12.43, "RPBE": 11.65, "rev-vdW-DF2": 12.36, "HSE06": 12.65}, "methods_on_the_sign": "they agree", "bonds_cut": {"C–Si": 4}, "atoms_tried": 1, "largest_move_of_the_rest_Å": 0.59, "with_the_rest_in_its_lowest_known_form": {"about": "Another calculation reached a lower structure of the remaining atoms, by taking SiH₄ off the surface with added H (4 in the cell). Getting there from this one may take several hops, which weren't calculated.", "energy_eV": {"r²SCAN+rVV10": 11.87, "RPBE": 10.19, "rev-vdW-DF2": 10.94, "HSE06": 11.71}}}]}, "the_modified_layer": {"about": "All in r²SCAN+rVV10, as means over each group. For the surface's own atoms, two numbers are the values before and after the modification. Bonds are judged by distance. A back bond joins two of the starting surface's atoms, other than H and terminal groups, and counts as broken once it's 25% longer or another atom has gone into it. ICOHP (more negative for a stronger covalent bond, and not a bond energy) and the bond order ICOBI come from our DFT code's own, still provisional projection, and compare only between bonds of the same elements. Bader's charges are left out where their basins are in doubt. Löwdin's depend on the projection, and show only trends.", "added_atoms": [{"atoms": "12 Br, bonded to 1 Si", "height_over_those_Å": 2.17, "Bader_charge_e": -0.71, "Löwdin_charge_e": -0.12, "Br–Si": {"length_Å": 2.171, "ICOHP_eV": -7.31, "ICOBI": 0.96}}], "lowest_and_highest_added_atom_over_the_starting_top_Å": [0.86, 0.86], "mean_distance_to_the_nearest_like_added_atom_Å": {"Br": 3.07}, "the_surface's_atoms": [{"atoms": "12 Si, bonded to 1 Br of the added atoms", "rise_Å": 0.39, "Bader_charge_e": [2.91, 2.85], "change_of_Löwdin_charge_e": -0.12, "back_bonds_an_atom": {"before": 4.0, "kept": 3.0, "broken": 1.0}, "kept_back_bonds": {"to": "C", "length_Å": [1.873, 1.886], "ICOHP_eV": [-7.27, -6.97], "ICOBI": [0.843, 0.819]}}], "broken_back_bonds_in_the_cell": 12}, "levels_eV": {"about": "The edges are the highest filled and lowest empty levels on the mesh, from the vacuum over the top face. The whole slab's are often states of its untreated back, so the upper half's take only levels with a third or more of their weight above about the starting slab's middle, and can jump by 1 eV or more as a level crosses that share. They are a thin slab's, which may be surface states, and aren't the bulk's ionisation energy or electron affinity.", "edges": {"r²SCAN+rVV10": {"before": {"whole_slab": [-4.09, -1.16], "upper_half": [-4.09, -1.16]}, "after": {"whole_slab": [-4.08, -3.51], "upper_half": [-4.08, -3.51]}}, "HSE06": {"before": {"whole_slab": [-4.46, -0.96], "upper_half": [-4.46, -0.96]}, "after": {"whole_slab": [-4.47, -3.35], "upper_half": [-4.47, -3.35]}}}, "rise_of_the_vacuum_level_over_the_held_atoms'_potential": {"r²SCAN+rVV10": 2.33, "RPBE": 2.15, "rev-vdW-DF2": 2.15, "HSE06": 2.37}}, "other_structures": {"others_that_r²SCAN+rVV10_relaxed_to_within_0.01_to_0.2_eV_a_cell": 0}, "structure": {"about": "Relaxed in r²SCAN+rVV10, in Cartesian Å, and without its 72 deepest atoms.", "cell": [[10.652, 0.0, 0.0], [-5.326, 9.225, 0.0], [0.0, 0.0, 30.0]], "added": ["Br -1.78 6.15 13.60", "Br 3.55 0.00 13.60", "Br 0.89 1.54 13.60", "Br 3.55 3.08 13.60", "Br 6.21 7.69 13.60", "Br 0.89 4.61 13.60", "Br 0.89 7.69 13.60", "Br 3.55 6.15 13.60", "Br 8.88 0.00 13.60", "Br 6.21 1.54 13.60", "Br 6.21 4.61 13.60", "Br 8.88 3.08 13.60"], "others": ["Si -1.78 6.15 11.43", "Si -1.78 9.22 11.43", "Si 0.89 1.54 11.43", "Si 0.89 4.61 11.43", "Si 0.89 7.69 11.43", "Si 3.55 3.07 11.43", "Si 3.55 6.15 11.43", "Si 3.55 9.22 11.43", "Si 6.21 1.54 11.43", "Si 6.21 4.61 11.43", "Si -4.44 7.69 11.43", "Si -1.77 3.07 11.43", "C 4.44 7.69 10.80", "C 7.10 3.07 10.80", "C -3.55 6.15 10.80", "C -3.55 9.22 10.80", "C -0.89 1.54 10.80", "C -0.89 4.61 10.80", "C -0.89 7.69 10.80", "C 1.78 3.07 10.80", "C 1.78 6.15 10.80", "C 1.78 9.22 10.80", "C 4.44 1.54 10.80", "C 4.44 4.61 10.80", "C -0.89 4.61 9.17", "C -0.89 7.69 9.17", "C 1.78 0.00 9.17", "C 1.78 3.07 9.17", "C 1.78 6.15 9.17", "C 4.44 1.54 9.17", "C 4.44 4.61 9.17", "C 4.44 7.69 9.17", "C 7.10 0.00 9.17", "C 7.10 3.07 9.17", "C 7.10 6.15 9.17", "C 9.76 1.54 9.17"]}, "run_times": ["r²SCAN+rVV10 relaxation of the starting surface in our DFT code, with other functionals' single points (120 atoms): 1,054 s on 16 vCPUs (Intel Xeon).", "r²SCAN+rVV10 relaxations of a gas in our DFT code, with other functionals' single points, 7 runs (1 to 5 atoms): 29 to 578 s each on 8 vCPUs (AMD EPYC, Intel Xeon).", "relaxations with the treatment undone, on the learned potential PET-MAD-S (1.6): 115 s on 16 vCPUs (Intel Xeon).", "r²SCAN+rVV10 relaxations of the surfaces that products leave behind, in our DFT code, with other functionals' single points, 2 runs (115 to 119 atoms): 2,658 to 10,140 s each on 16 vCPUs (Intel Xeon, Intel Xeon 6975P-C).", "HSE06 single points in our DFT code, from r²SCAN+rVV10's states, 2 runs (120 atoms): 54 to 125 s each on one H100.", "basin hopping on the learned potentials PET-MAD-XS and PET-MAD-S (1.6), 3 runs (120 atoms): 3,097 to 3,286 s each on 16 vCPUs (AMD EPYC, Intel Xeon).", "random changes to structures, with no calculation: 10 s on 4 vCPUs (AMD EPYC).", "relaxations with a learned potential, and not DFT, 2 runs (120 atoms): 4 to 17 s each on one shared H100.", "r²SCAN+rVV10 relaxations of a coverage's candidates in our DFT code, with other functionals' single points (120 atoms): 1,465 s on 16 vCPUs (AMD EPYC)."]}